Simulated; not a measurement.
{"formula": "Sr2BiZrO6", "space_group": "P2_1/c", "property": "band gap", "method": {"name": "HSE06, without phonons or spin–orbit coupling, but for the values that name the coupling", "program": "dft", "known_error": "In our tests HSE06 closed several narrow gaps, of up to 0.3 eV, and an optical one of 0.75 eV. A zero can also be false where the real crystal has a lower symmetry."}, "notes": ["The calculation keeps the crystal's symmetry, so it could miss a gap that needs orbitals or charges to order, or atoms to pair."], "caution": "The crystal's structure or ground state is in some doubt; see the notes after the results.", "values": {"band_gap_eV": 0.0, "band_gap_with_spin_orbit_eV": 0.0}, "structure": {"cell": {"a": 5.871, "b": 5.99, "c": 10.209, "beta": 125.04}, "sites": [["Sr", "4e", 0.2603, 0.0437, 0.7497], ["Bi", "2a", 0, 0, 0], ["Zr", "2d", 0.5, 0, 0.5], ["O", "4e", 0.167, 0.0315, 0.2585], ["O", "4e", 0.2605, 0.6988, 0.0468], ["O", "4e", 0.3536, 0.2146, 0.05]], "relaxed_in": "r²SCAN", "starting_structure": "a calculated one from the Alexandria database"}, "ground_state": {"method": "r²SCAN", "program": "dft", "energy_above_hull_meV_per_atom": 55, "band_gap_eV": 0.0, "band_gap_with_spin_orbit_eV": 0.0, "magnetic_order": "none"}, "notes_on_the_results": {"notes": ["When HSE06 is made self-consistent with spin–orbit coupling, there is still no gap.", "The remaining notes are on the crystal's structure and ground state.", "By the formula's charges, its Bi has a partly filled s shell, so in the real crystal those ions may split into two valences and open a gap. In our tests BaBiO₃, SrBiO₃ and BiO₂ were metals with one Bi site, but had gaps in lower forms with two."]}, "run_times": {"this_property": ["HSE06 single point with band energies (20 atoms, 60 k-points, bands at 9 k-points): 7.2 min on 16 vCPUs (AMD EPYC).", "r²SCAN+SOC single point with band energies (20 atoms, 96 k-points, with a search for the band edges over many further k-points): 37 s on 16 vCPUs (AMD EPYC).", "HSE06+SOC single point with band energies (20 atoms, 60 k-points, bands at 2 k-points): 6.5 min on 16 vCPUs (AMD EPYC).", "Together these used 3.8 vCPU-hours."]}}